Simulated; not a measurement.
{"formula": "CaCu2Al2", "space_group": "I4/mmm", "property": "electric field gradients and quadrupole couplings", "method": {"name": "r²SCAN", "program": "dft", "known_error": "In our tests on 74 crystals, 83 quadrupole couplings of various elements lay typically 10% from the measured ones, and within 25% four times in five, though small ones can be far off."}, "notes": ["The gradients are for atoms at rest. Vzz is the tensor's principal value of largest size. A coupling is the size of eQVzz/h, for the isotope's tabulated quadrupole moment Q (Stone, IAEA, INDC(NDS)-0833, 2021)."], "caution": "Some of these results are doubtful; see the notes after them.", "values": {"sites": {"Ca": {"Vzz_1e21_V_per_m2": 1.48, "asymmetry": 0.0, "isotope": "43Ca", "quadrupole_coupling_size_MHz": 1.46, "highest_NQR_line_MHz": 0.313}, "Cu": {"Vzz_1e21_V_per_m2": -0.71, "asymmetry": 0.0, "Vzz_axis": "along c (towards a neighbouring Cu)", "isotope": "63Cu", "quadrupole_coupling_size_MHz": 3.8, "highest_NQR_line_MHz": 1.9}, "Al": {"Vzz_1e21_V_per_m2": -0.35, "asymmetry": 0.0, "isotope": "27Al", "quadrupole_coupling_size_MHz": 1.24, "highest_NQR_line_MHz": 0.371}}}, "structure": {"cell": {"a": 4.076, "c": 10.654}, "sites": [["Ca", "2a", 0, 0, 0], ["Cu", "4e", 0, 0, 0.3839], ["Al", "4d", 0, 0.5, 0.25]], "relaxed_in": "r²SCAN", "starting_structure": "a calculated one from the Alexandria database"}, "ground_state": {"method": "r²SCAN", "program": "dft", "energy_above_hull_meV_per_atom": 45, "magnetic_order": "none"}, "notes_on_the_results": {"notes": ["At Cu, a coarser mesh of k-points changes the gradient by 12%.", "By Löwdin's projections, Cu's d orbitals hold 9.73 electrons, and dxy + dx²−y² − (dxz + dyz)/2 − dz² is −0.01, with z along the axis of Vzz. These counts move charge from anions to cations, so they compare only between sites with like neighbours, and to about 0.03 electron. A positive imbalance makes Vzz more positive, but uneven p orbitals, which aren't counted, often outweigh it.", "At Ca and Al, a coarser mesh of k-points may change the gradient by up to a quarter, or by 0.04 × 10²¹ V/m² where it is small."]}, "run_times": {"this_property": ["r²SCAN single point with electric field gradients, 2 runs (5 atoms): 14 s (2,048 k-points) and 23 s (4,608 k-points) on 4 vCPUs (AMD EPYC).", "r²SCAN single point (5 atoms, 972 k-points): 7 s on 4 vCPUs (AMD EPYC).", "Together these used 2.9 vCPU-minutes."]}}